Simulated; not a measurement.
{"formula": "EuRhSi3", "space_group": "I4mm", "property": "magnetic ordering temperature, exchange couplings and magnons", "method": {"name": "r²SCAN+U (U = 5.4 eV on Eu) linear response, with a classical Monte Carlo", "program": "The DFT code and UppASD 6.0.2"}, "notes": ["The spins are turned slightly, with all the electrons free to relax, and the energy is mapped on E = −Σ J e·e over pairs of unit vectors, so a positive J favours parallel spins.", "The Curie–Weiss temperature is much rougher than an ordering temperature, and can have the wrong sign where couplings compete.", "A coupling's neighbours are the number of such pairs that an atom of its first site has, on average.", "The remaining notes are on the crystal's structure and ground state.", "r²SCAN puts Eu's filled 4f levels too high, which narrows the gap of a compound of divalent Eu or closes it, and its volume can be 5% too small. It also binds trivalent Eu too weakly, by about 0.6 eV for each Eu atom beyond its usual error, in our test against measurement.", "r²SCAN can choose the wrong magnetic order in a metal."], "caution": "Some of these results are doubtful; see the notes after them.", "values": {"neel_temperature_K": 29, "mean_field_temperature_K": 33, "curie_weiss_temperature_K": -23, "model_keeps_the_order": true, "magnon_bandwidth_meV": 3.4, "mean_spins_with_what_they_induce_μB": {"Eu": 6.94}, "chief_couplings": [{"pair": "Eu–Eu", "distance_Å": 4.2, "neighbours": 4, "spins": "parallel", "J_meV": -0.6}, {"pair": "Eu–Eu", "distance_Å": 5.77, "neighbours": 8, "spins": "opposed", "J_meV": -0.23}, {"pair": "Eu–Eu", "distance_Å": 5.94, "neighbours": 4, "spins": "parallel", "J_meV": 0.33}, {"pair": "Eu–Eu", "distance_Å": 8.28, "neighbours": 16, "spins": "opposed", "J_meV": -0.31}, {"pair": "Eu–Eu", "distance_Å": 9.39, "neighbours": 8, "spins": "parallel", "J_meV": -0.11}, {"pair": "Eu–Eu", "distance_Å": 9.88, "neighbours": 2, "spins": "parallel", "J_meV": 0.43}]}, "structure": {"cell": {"a": 4.2, "c": 9.883}, "sites": [["Eu", "2a", 0, 0, 0], ["Rh", "2a", 0, 0, 0.347], ["Si", "2a", 0, 0, 0.5869], ["Si", "4b", 0, 0.5, 0.2382]], "relaxed_in": "r²SCAN", "starting_structure": "a calculated one from the Materials Project"}, "measured": ["The measured magnetic order of its Eu atoms is antiferromagnetic, at 2 K, from the magnetisation, on a single crystal (Maurya et al., arXiv:1502.00285, 2015).", "The measured Néel temperature of its Eu atoms is about 48 K, the upper of two close magnetic transitions, from the magnetic susceptibility, on a single crystal (Maurya et al., arXiv:1502.00285, 2015).", "A real order can be non-collinear, or repeat over a longer distance than any of the few arrangements that are calculated."], "ground_state": {"method": "r²SCAN", "program": "dft", "energy_above_hull_meV_per_atom": 0, "magnetic_order": "antiferromagnetic"}, "notes_on_the_results": {"notes": ["Europium's couplings are weak, so they can be sensitive to the PAW data, to the U, and to the orbitals on which that acts, which here are orthogonalised pseudo-atomic ones.", "In this calculation it is a metal.", "All of one atom's couplings add up to: Eu +8.40 meV. In such a sum each counts as positive where it favours this order. The model fades them out between 12 and 24 Å, and each sum is of the faded ones, though the chief couplings are given whole. Couplings that aren't listed change these sums markedly. In the model, parallel spins lie 7.1 meV per spin above this order, with the structure held.", "In the model this order is stable against every small turn, so no spiral, canting or other order lies lower.", "Couplings that oppose this order cancel 37% of those that favour it. The Monte Carlo's figure is sensitive to errors in that share.", "The magnons are from linear spin-wave theory without anisotropy, and long waves travel at 2.8 km/s in the fastest direction. The long waves' speed in the slowest direction couldn't be settled. But the long waves depend too much on distant couplings for that to be given as a value. The higher magnons would be broadened by the electrons' spin flips.", "The response is on a k-mesh of 486 points, with a smearing of 0.1 eV.", "A metal's distant couplings converge slowly. In our test on 142 metals of up to 16 atoms, by the force theorem, a k-mesh 1.5 times as fine, with the couplings faded out by 36 Å, changed the mean-field temperature by a median 1%. It changed those stiffnesses and magnon speeds that we would give as values by a median 3%, and one in ten by over 14%, and it reversed the order's stability against small turns in 9 of the metals."]}, "run_times": {"this_property": ["r²SCAN+U single point (10 atoms, 100 k-points, spin-polarised, light settings): 11 s on 4 vCPUs (AMD EPYC).", "r²SCAN+U single point with exchange couplings (10 atoms, 486 k-points, spin-polarised): 5.0 min on 16 vCPUs (Intel Xeon).", "UppASD, classical Heisenberg Monte Carlo temperature scan with the model's ground state and spin waves (2 spins and 664 couplings per cell, supercells of some thousands of spins): 5.5 min on 2 vCPUs (AMD EPYC).", "Together these used 91 vCPU-minutes."]}}